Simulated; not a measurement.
{"formula": "CaAuZn3", "space_group": "Cmcm", "property": "plasma frequency and Fermi velocity", "method": {"name": "r²SCAN", "program": "The DFT code and BoltzTraP2 26.3.1", "known_error": "In our tests on 28 metals, its plasma frequencies missed the measured ones by 13% in the median and were mostly too high, most of all in the magnets Fe and FeSn, at 1.7 and 2.6 times the measured."}, "notes": ["BoltzTraP2 interpolated the bands from 3484 irreducible k-points. The sums over the Fermi surface are at 300 K, without spin–orbit coupling. The plasma frequency is Drude's, unscreened. All electrons are taken to have one mean free path λ, which isn't calculated. Correlations that make electrons heavier are left out."], "structure": {"cell": {"a": 5.807, "b": 11.418, "c": 5.789}, "sites": [["Ca", "4c", 0, 0.2519, 0.25], ["Au", "4c", 0, 0.6403, 0.25], ["Zn", "4c", 0, 0.8636, 0.25], ["Zn", "8e", 0.2417, 0, 0]], "relaxed_in": "r²SCAN", "starting_structure": "a calculated one from the Alexandria database"}, "values": {"plasma_frequency_eV": 5.94, "rms_fermi_velocity_1e5_m_per_s": 7.73, "resistivity_times_mean_free_path_1e-16_ohm_m2": 11.4, "lowest_plasma_frequency_eV": 5.56, "highest_plasma_frequency_eV": 6.16, "resistivity_times_mean_free_path_along_best_axis_1e-16_ohm_m2": 10.6, "resistivity_times_mean_free_path_along_worst_axis_1e-16_ohm_m2": 13.4}, "ground_state": {"method": "r²SCAN", "program": "dft", "energy_above_hull_meV_per_atom": 38, "magnetic_order": "none"}, "notes_on_the_results": {"notes": ["The plasma frequency is 6.16 eV along c, 6.09 along a and 5.56 along b, with a root mean square of 5.94. On their own k-mesh, these sums have 0.43 states per eV and atom at the Fermi level.", "The resistivity times λ is 10.6 × 10⁻¹⁶ Ω m² along a, 10.6 along c and 13.4 along b, with a harmonic mean of 11.4."]}, "run_times": {"this_property": ["r²SCAN single point with band energies, 10 runs (10 atoms, 256 k-points): from 9 s (bands at 81 k-points) to 42 s (bands at 1,742 k-points) on 16 vCPUs (AMD EPYC), summing to 3.8 min.", "BoltzTraP2, band interpolation and Boltzmann transport, 4 runs (10 atoms, 6 bands): from 8 s (81 irreducible k-points) to 18 s (1,205 irreducible k-points) on 4 vCPUs (Intel Xeon), summing to 49 s.", "BoltzTraP2, band interpolation and Boltzmann transport (10 atoms, 6 bands, 3,484 irreducible k-points): 41 s on 32 vCPUs (AMD EPYC).", "Together these used 85 vCPU-minutes."]}}